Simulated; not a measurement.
{"formula": "La8Ir2Pt3", "space_group": "C2/m", "property": "plasma frequency and Fermi velocity", "method": {"name": "r²SCAN", "program": "The DFT code and BoltzTraP2 26.3.1", "known_error": "In our tests on 28 metals, its plasma frequencies missed the measured ones by 13% in the median and were mostly too high, most of all in the magnets Fe and FeSn, at 1.7 and 2.6 times the measured."}, "notes": ["BoltzTraP2 interpolated the bands from 2795 irreducible k-points. The sums over the Fermi surface are at 300 K, without spin–orbit coupling. The plasma frequency is Drude's, unscreened. All electrons are taken to have one mean free path λ, which isn't calculated. Correlations that make electrons heavier are left out."], "values": {"plasma_frequency_eV": 2.35, "rms_fermi_velocity_1e5_m_per_s": 2.95, "resistivity_times_mean_free_path_1e-16_ohm_m2": 28.3, "lowest_plasma_frequency_eV": 2.26, "highest_plasma_frequency_eV": 2.49, "resistivity_times_mean_free_path_along_best_axis_1e-16_ohm_m2": 25.0, "resistivity_times_mean_free_path_along_worst_axis_1e-16_ohm_m2": 31.2}, "structure": {"cell": {"a": 14.79, "b": 8.56, "c": 7.145, "beta": 109.91}, "sites": [["La", "4i", 0.1214, 0, 0.7404], ["La", "4i", 0.3731, 0, 0.2807], ["La", "8j", 0.1312, 0.2374, 0.2687], ["Ir", "4i", 0.2539, 0, 0.5154], ["Pt", "2a", 0, 0, 0], ["Pt", "4h", 0, 0.2521, 0.5]], "relaxed_in": "r²SCAN", "starting_structure": "a calculated one from the Alexandria database"}, "ground_state": {"method": "r²SCAN", "program": "dft", "energy_above_hull_meV_per_atom": 29, "magnetic_order": "none"}, "notes_on_the_results": {"notes": ["The plasma frequency is 2.49 eV at 17° from a, 2.30 along b and 2.26 at 17° from the normal to the ab plane, with a root mean square of 2.35. On their own k-mesh, these sums have 0.80 states per eV and atom at the Fermi level.", "The resistivity times λ is 25.0 × 10⁻¹⁶ Ω m² at 9° from a, 29.4 at 9° from the normal to the ab plane and 31.2 along b, with a harmonic mean of 28.3."]}, "run_times": {"this_property": ["r²SCAN single point with band energies, 12 runs (13 atoms, 120 k-points): from 24 s (bands at 52 k-points) to 86 s (bands at 932 k-points) on 16 vCPUs (AMD EPYC), summing to 12 min.", "BoltzTraP2, band interpolation and Boltzmann transport, 5 runs (13 atoms): from 3 s (7 bands, 52 irreducible k-points) to 59 s (8 bands, 2,795 irreducible k-points) on 4 vCPUs (AMD EPYC), summing to 77 s.", "Together these used 3.4 vCPU-hours."]}}